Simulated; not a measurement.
{"formula": "Ba3SrNb2O9", "space_group": "P6_3/mmc", "property": "Seebeck coefficient against doping and temperature", "of": {"carriers": "holes"}, "method": {"name": "Boltzmann equation at a constant relaxation time, on r²SCAN's bands with spin–orbit coupling", "program": "The DFT code and BoltzTraP2 26.3.1", "known_error": "In our only tests with gaps over 1 eV in r²SCAN, on three oxides and TiCoSb, whose gaps reach 2.2 eV, it fell short of all 14 measured coefficients, typically by a third. Our checks add no k-points between the lines that a note describes, so a value can occasionally be off by several times what they show, above all where many bands cross near an edge, as in a supercell."}, "notes": ["Each mass is that of one parabolic band with as many holes and the same conductivity or Seebeck coefficient.", "While one sign of carrier conducts, the coefficient depends on how the relaxation time changes with energy, and not on its length. The second set of values has scattering in proportion to the density of states, which in doped crystals missed measurements by more, nearly always falling short, and sometimes had the wrong sign.", "Doping only moves the Fermi level in the static crystal's bands, which is crude at 10²¹ per cm³. Phonon drag and polarons are left out, and whether the crystal can be so doped or so heated isn't calculated.", "The remaining notes are on the crystal's structure and ground state.", "A real form can lie above another if it is made at high pressure or temperature. DFT can also misrank two forms, as r²SCAN puts rutile above anatase, and hcp Co above bcc.", "In a wide-gap oxide of Ti, V, Nb, Ta, Mo or W, the gap in r²SCAN is typically 0 to 15% below the measured edge of absorption, by our tests."], "caution": "Some of these results are doubtful; see the notes after them.", "structure": {"cell": {"a": 6.022, "c": 15.871}, "sites": [["Ba", "2b", 0, 0, 0.25], ["Ba", "4f", "1/3", "2/3", 0.1257], ["Sr", "2a", 0, 0, 0], ["Nb", "4f", "1/3", "2/3", 0.6559], ["O", "6h", 0.5167, 0.0334, 0.25], ["O", "12k", 0.1728, 0.3456, 0.6026]], "relaxed_in": "r²SCAN", "starting_structure": "a calculated one from the Materials Project"}, "values": {"net_doping_per_cm3": [1e+18, 1e+19, 1e+20, 1e+21], "seebeck_coefficient_microvolt_per_K": {"300 K": [643, 445, 248, 72], "600 K": [723, 525, 328, 148], "900 K": [780, 582, 384, 197]}, "seebeck_coefficient_with_scattering_by_density_of_states_microvolt_per_K": {"300 K": [618, 420, 224, 32], "600 K": [677, 479, 281, 85], "900 K": [723, 525, 327, 134]}, "seebeck_coefficient_by_axis_microvolt_per_K": {"a": {"300 K": [644, 446, 248, 70], "600 K": [721, 523, 326, 144], "900 K": [777, 579, 381, 193]}, "c": {"300 K": [null, null, null, null], "600 K": [null, null, null, null], "900 K": [null, null, null, null]}}, "conductivity_over_relaxation_time_1e18_per_ohm_m_s": {"300 K": [0.0091, 0.09, 0.89, 7.1], "600 K": [0.007, 0.07, 0.69, 5.8], "900 K": [0.0053, 0.053, 0.52, 4.6]}, "conductivity_over_relaxation_time_by_axis_1e18_per_ohm_m_s": {"a": {"300 K": [0.013, 0.13, 1.3, 11], "600 K": [0.01, 0.1, 1.0, 8.4], "900 K": [0.0077, 0.077, 0.76, 6.7]}, "c": {"300 K": [null, null, null, null], "600 K": [null, null, null, null], "900 K": [null, null, null, null]}}, "fermi_level_below_the_valence_band_top_eV": {"300 K": [-0.14, -0.08, -0.01, 0.09], "600 K": [-0.33, -0.21, -0.08, 0.06], "900 K": [-0.54, -0.36, -0.18, 0.01]}, "conductivity_mass_in_electron_masses": {"300 K": [3.1, 3.1, 3.2, 4.0], "600 K": [4.0, 4.0, 4.1, 4.9], "900 K": [5.3, 5.3, 5.4, 6.1]}, "seebeck_mass_in_electron_masses": {"300 K": [3.2, 3.2, 3.1, 2.5], "600 K": [3.0, 3.0, 3.0, 3.0], "900 K": [3.1, 3.1, 3.1, 3.1]}, "highest_power_factor_over_relaxation_time_1e10_W_per_m_K2_s": {"300 K": 6.3, "600 K": 13, "900 K": 18}, "doping_at_that_power_factor_per_cm3": {"300 K": 2e+20, "600 K": 8e+20, "900 K": 1e+21}, "seebeck_coefficient_at_that_power_factor_microvolt_per_K": {"300 K": 174, "600 K": 163, "900 K": 197}, "gap_of_these_bands_eV": 3.93}, "ground_state": {"method": "r²SCAN", "program": "dft", "energy_above_hull_meV_per_atom": 13, "magnetic_order": "none"}, "notes_on_the_results": {"notes": ["The bands have a gap of 3.93 eV, against a gap of 3.94 eV without spin–orbit coupling.", "The sums count the calculated bands' states within 1.2 eV of the band edges, with BoltzTraP2's limit on the Fermi function's argument (fd._FD_XMAX) set to 60. For the second set, our script finds the mean squared velocity at each energy in bins of 0.005 meV, on up to eight randomly shifted k-meshes.", "BoltzTraP2 interpolated the bands from 84 k-points that symmetry leaves distinct, and misses further points near the edges by about 2 meV. The crystal's lattice planes lie up to 15.9 Å apart, so each k-point near a band edge was put on a line of 12 across the zone, at right angles to those planes. As a check, the sums were repeated with lines of half as many, and with a Fourier series that is smoother from one line to the next, each time with other random shifts. That changes the given tables of Seebeck coefficients and conductivities by 5% or less, with a coefficient's size taken as at least 86 μV/K and at most 500. Any that it changes by over 5%, or doesn't give, is null, as is an axis's coefficient wherever its conductivity is. So is any mass or power factor that rests on one, or itself changes by over 10%, or whose best doping isn't settled.", "The values without an axis are for grains of all orientations side by side. It can conduct under 5% as well along c as it does at best, so the coefficient there is of little use.", "The highest power factor is sought among the dopings of 10¹⁷ to 10²¹ per cm³ that give the coefficient the carriers' own sign, and leave the Fermi level within 0.5 eV of the gap. At 900 K it is still rising at one of those limits.", "The remaining notes are on the crystal's structure and ground state.", "The crystal lies 13 meV per atom above another structure of this formula, a measured one (COD 2020161) in space group P6_3/m."]}, "run_times": {"this_property": ["r²SCAN+SOC single point with band energies, 2 runs (30 atoms, 32 k-points): 29 s (bands at 14 k-points) and 32 s (bands at 36 k-points) on 16 vCPUs (AMD EPYC).", "r²SCAN+SOC single point with band energies (30 atoms, 32 k-points, bands at 64 k-points): 64 s on 16 vCPUs (Intel Xeon).", "BoltzTraP2, band interpolation and Boltzmann transport, 3 runs (30 atoms, 32 bands): from 30 s to 33 s (both of those: 84 irreducible k-points) on 4 vCPUs (AMD EPYC), summing to 96 s.", "Together these used 40 vCPU-minutes."]}}